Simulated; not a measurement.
{"formula": "RhPtCu", "space_group": "P3m1", "property": "Bader charges", "method": {"name": "r²SCAN, with Bader's analysis of the density", "program": "our DFT code", "known_error": "In our tests on over 100 crystals, our DFT code's and VASP's mean charges of an element differed by 0.01 e in the median, and by about 0.3 e at most, in perchlorates, where our DFT code's match a calculation with all the electrons."}, "notes": ["Sites are numbered by element in the order of the structure's list, and are given only where an element's atoms differ by 0.05 e or more.", "A Bader charge is not an oxidation state: in a salt it's usually smaller, and in an alloy it also counts how the atoms share the space.", "Our own script averages the atoms' charges, and gives any maximum of the density on a bond between two like atoms of a non-metal or metalloid to those atoms.", "Electrons between the atoms, as in an electride, count as an atom's unless the density has a maximum there.", "The values leave out spin–orbit coupling.", "The remaining notes are on the crystal's structure and ground state.", "The magnetic orders were compared without spin–orbit coupling, which is strong on Rh, and can change which is lowest."], "caution": "The crystal's structure or ground state is in some doubt; see the notes after the results.", "values": {"mean_charges_e": {"Rh": 0.0, "Pt": -0.29, "Cu": 0.29}, "charges_of_unlike_sites_e": {"Rh1": 0.09, "Rh2": -0.09, "Pt1": -0.33, "Pt2": -0.25, "Cu1": 0.26, "Cu2": 0.32}, "mean_basin_volumes_Å3": {"Rh": 14.0, "Pt": 16.1, "Cu": 11.1}}, "structure": {"cell": {"a": 2.701, "c": 13.037}, "sites": [["Rh", "1a", 0, 0, 0], ["Rh", "1b", "1/3", "2/3", 0.1645], ["Pt", "1c", "2/3", "1/3", 0.4914], ["Pt", "1c", "2/3", "1/3", 0.822], ["Cu", "1a", 0, 0, 0.326], ["Cu", "1a", 0, 0, 0.657]], "relaxed_in": "r²SCAN", "starting_structure": "a calculated one from the Alexandria database"}, "ground_state": {"method": "r²SCAN", "program": "our DFT code", "energy_above_hull_meV_per_atom": 70, "magnetic_order": "ferromagnetic", "kind_of_order_is_decided_in_this_method": false}, "notes_on_the_results": {"notes": ["The remaining notes are on the crystal's structure and ground state.", "The magnetic order is undecided, since the lowest states are too close to rank with confidence. DFT often gives a metal weak moments that the real one lacks, so this one's may not be real."]}, "run_times": {"this_property": ["Our DFT code, r²SCAN single point with Bader charges (6 atoms, 1,296 k-points, spin-polarised): 2.0 min on 4 vCPUs (AMD EPYC)."]}}